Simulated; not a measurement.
{"formula": "Y4Co3Ga16", "space_group": "P4/mmm", "property": "electric field gradients and quadrupole couplings", "method": {"name": "r²SCAN", "program": "dft", "known_error": "In our tests on 74 crystals, 83 quadrupole couplings of various elements lay typically 10% from the measured ones, and within 25% four times in five, though small ones can be far off."}, "notes": ["The gradients are for atoms at rest. Vzz is the tensor's principal value of largest size. A coupling is the size of eQVzz/h, for the isotope's tabulated quadrupole moment Q (Stone, IAEA, INDC(NDS)-0833, 2021). A site's number counts its element's sites in the structure's order."], "caution": "Some of these results are doubtful; see the notes after them.", "structure": {"cell": {"a": 5.978, "c": 11.015}, "sites": [["Y", "4i", 0, 0.5, 0.1953], ["Co", "1a", 0, 0, 0], ["Co", "2e", 0, 0.5, 0.5], ["Ga", "2g", 0, 0, 0.2194], ["Ga", "2h", 0.5, 0.5, 0.1931], ["Ga", "4j", 0.281, 0.281, 0], ["Ga", "8r", 0.2493, 0.2493, 0.3854]], "relaxed_in": "r²SCAN", "starting_structure": "a calculated one from the Materials Project"}, "values": {"sites": {"Y": {"Vzz_1e21_V_per_m2": 2.06, "asymmetry": 0.99}, "Co1": {"Vzz_1e21_V_per_m2": -1.12, "asymmetry": 0.0, "isotope": "59Co", "quadrupole_coupling_size_MHz": 11.3, "highest_NQR_line_MHz": 2.43}, "Co2": {"Vzz_1e21_V_per_m2": 1.07, "asymmetry": 0.01, "isotope": "59Co", "quadrupole_coupling_size_MHz": 10.9, "highest_NQR_line_MHz": 2.33}, "Ga1": {"Vzz_1e21_V_per_m2": -2.0, "asymmetry": 0.0, "Vzz_axis": "along c (towards a neighbouring Co)", "isotope": "69Ga", "quadrupole_coupling_size_MHz": 8.25, "highest_NQR_line_MHz": 4.13}, "Ga2": {"Vzz_1e21_V_per_m2": 6.34, "asymmetry": 0.0, "Vzz_axis": "along c", "isotope": "69Ga", "quadrupole_coupling_size_MHz": 26.2, "highest_NQR_line_MHz": 13.1}, "Ga3": {"Vzz_1e21_V_per_m2": 3.47, "asymmetry": 0.16, "Vzz_axis": "along c", "isotope": "69Ga", "quadrupole_coupling_size_MHz": 14.3, "highest_NQR_line_MHz": 7.21}, "Ga4": {"Vzz_1e21_V_per_m2": 13.1, "asymmetry": 0.35, "Vzz_axis": "at 87° to its shortest bond (to Co)", "isotope": "69Ga", "quadrupole_coupling_size_MHz": 54.2, "highest_NQR_line_MHz": 27.7}}}, "ground_state": {"method": "r²SCAN", "program": "dft", "energy_above_hull_meV_per_atom": 0, "magnetic_order": "none"}, "notes_on_the_results": {"notes": ["By Löwdin's projections, Ga2's p orbital along the axis of Vzz holds 0.61 electrons, and the two across it 0.75 each on average; Ga3's p orbital along the axis of Vzz holds 0.69 electrons, and the two across it 0.74 each on average; Ga4's p orbital along the axis of Vzz holds 0.53 electrons, and the two across it 0.79 each on average. These counts move charge from anions to cations, so they compare only between sites with like neighbours, and to about 0.03 electron. In our tests such counts followed large changes of a gradient, but not always those of about 10%.", "At Y, Co1 and Co2, a coarser mesh of k-points may change the gradient by up to a quarter, or by 0.04 × 10²¹ V/m² where it is small.", "Where the asymmetry is near 1, Vzz's sign and axis say little."]}, "run_times": {"this_property": ["r²SCAN single point with electric field gradients, 2 runs (23 atoms): 21 s (216 k-points) and 31 s (486 k-points) on 16 vCPUs (AMD EPYC).", "r²SCAN single point (23 atoms, 216 k-points): 26 s on 16 vCPUs (AMD EPYC).", "Together these used 21 vCPU-minutes."]}}